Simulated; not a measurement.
{"formula": "BeAlSiO4(OH)", "space_group": "P2_1/c", "property": "the electronic and static permittivities, Born charges and optical vibrations at Γ", "method": {"name": "the dielectric response, starting from the crystal as relaxed in BLYP", "program": "our DFT code", "run_in": "BLYP", "as_run": ["Our DFT code calculated the response to a field and the vibrations at Γ by perturbation theory in BLYP, for the relaxed crystal."], "by_quantity": ["birefringence: BLYP, of the electrons alone, at long wavelengths; in size", "refractive index: BLYP, of the electrons alone, at long wavelengths"], "in_general": "Perturbation theory gives the electronic permittivity and, except in most magnets, the Born charges. Where it can't take the ground state's functional, another stands in. Harmonic vibrations give the ions' part. Against measurements, r²SCAN's electronic permittivity was typically 5% off (HSE06's 2%), at worst 31% high or 66% low, and the top frequency 3%. Across 120 crystals, r²SCAN's static permittivity was typically 4% off below 20, and 21% above. Our DFT code gives the electrons' response and force constants. A repeat uses VASP. Our own scripts take slopes where runs give only forces or Berry phases, impose symmetry and sum rules, find the modes, and apply Gonze and Lee's formulas."}, "notes": ["Our DFT code calculated the response to a field and the vibrations at Γ by perturbation theory in BLYP, for the relaxed crystal."], "structure": {"cell": {"a": 4.707, "b": 14.598, "c": 4.853, "beta": 100.52}, "sites": [["Be", "4e", 0.0448, 0.1989, 0.324], ["Al", "4e", 0.4559, 0.5555, 0.25], ["H", "4e", 0.5112, 0.2033, 0.4717], ["Si", "4e", 0.0363, 0.6009, 0.6782], ["O", "4e", 0.0205, 0.6999, 0.8442], ["O", "4e", 0.1515, 0.6242, 0.3821], ["O", "4e", 0.2654, 0.5344, 0.8827], ["O", "4e", 0.2855, 0.052, 0.9008], ["O", "4e", 0.3774, 0.1673, 0.3382]], "relaxed_in": "BLYP", "starting_structure": "a measured one from the Crystallography Open Database"}, "values": {"electronic_permittivity": 2.81, "static_permittivity": 7.1, "refractive_index": 1.677, "birefringence": 0.019, "lowest_optical_vibration_at_Γ_in_cm⁻¹": 90, "highest_vibration_at_Γ_without_the_longitudinal_shift_in_cm⁻¹": 3632, "highest_vibration_at_Γ_with_the_longitudinal_shift_in_cm⁻¹": 3632}, "notes_on_the_results": {"notes": ["Electronic permittivity ε∞, with the ions held: 2.80 along b, and from 2.79 to 2.85 in the plane of a and c, with a mean of 2.81. Well below the gap and above the vibrations, the mean gives a refractive index of 1.677, and the birefringence is 0.019.", "Born charges in e, as means over directions, with their range over an element's sites: Be +1.90, Al +3.08, H +0.47, Si +3.20, O −1.85 to −1.40.", "Static permittivity, with the ions free and the cell held: 7.04 along b, and from 6.26 to 7.87 in the plane of a and c, with a mean of 7.06. Of the 4.24 that the ions add to the mean, 0.58 comes from the vibration at 370 cm⁻¹ (kinetic energy 68% O and 20% Al). The lowest vibration that adds 0.1 or more is at 345 cm⁻¹ (43% O, 32% Al and 22% Si), and adds 0.33. The polar vibrations' mean frequency, weighted by what each adds and taken over inverse squares, is 466 cm⁻¹. That leaves out those under 299 cm⁻¹, which together add only 0.06.", "Optical vibrations at Γ, without the longitudinal shift, run from 90 to 3632 cm⁻¹, and number 105. The lowest one's kinetic energy is 54% O, 23% Al and 20% Si, and the highest one's 94% H. With the field that a long polar wave brings, the highest frequency in any direction is 3632 cm⁻¹."]}, "run_times": {"this_calculation": ["Our DFT code, BLYP DFPT Γ-point phonons, permittivity and Born charges with their ground state (36 atoms, 30 k-points, further k-points of its own for the field's response): 1.8 min on 16 vCPUs (Intel Xeon)."]}}